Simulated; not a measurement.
{"formula": "Sc2Co3Pt", "space_group": "P6_3/mmc", "property": "electric field gradients and quadrupole couplings", "method": {"name": "r²SCAN", "program": "dft", "known_error": "These runs use the DFT code's usual PAW data, as the ground state did."}, "notes": ["The gradients are for atoms at rest. Vzz is the tensor's principal value of largest size. A coupling is the size of eQVzz/h, for the isotope's tabulated quadrupole moment Q (Stone, IAEA, INDC(NDS)-0833, 2021).", "Spin–orbit coupling is left out, which can move the gradients at and beside Pt. In our tests it moved some heavy elements' by next to nothing, and Bi's in Bi₂Se₃ by over half.", "We haven't compared a gradient at Pt with measurement, so the known error doesn't cover it.", "The gradients are those of the magnetic state, whose order, uneven filling of the orbitals or slight distortion can give a site a gradient or an asymmetry that the structure's symmetry forbids. Where it makes a site's atoms differ, the largest is given. An NQR line leaves out the hyperfine field of that order, which would split it.", "The remaining notes are on the crystal's structure and ground state.", "r²SCAN puts the magnetic metals Cr, Fe and Co too low in energy beside many of their compounds, so one that has been made can seem unstable, most of all where that element is among its competing phases.", "r²SCAN can give a metal moments that are too large, or that the real one lacks, and can choose the wrong order."], "caution": "Some of these results are doubtful; see the notes after them.", "structure": {"cell": {"a": 4.816, "c": 8.771}, "sites": [["Sc", "4f", "1/3", "2/3", 0.0767], ["Co", "6h", 0.8299, 0.6598, 0.25], ["Pt", "2a", 0, 0, 0]], "relaxed_in": "r²SCAN", "starting_structure": "a calculated one from the Alexandria database"}, "values": {"sites": {"Sc": {"Vzz_1e21_V_per_m2": 0.2, "asymmetry": 0.0, "isotope": "45Sc", "quadrupole_coupling_size_MHz": 1.05, "highest_NQR_line_MHz": 0.224}, "Co": {"Vzz_1e21_V_per_m2": -1.04, "asymmetry": 0.42, "isotope": "59Co", "quadrupole_coupling_size_MHz": 10.5, "highest_NQR_line_MHz": 2.22}, "Pt": {"Vzz_1e21_V_per_m2": -28.0, "asymmetry": 0.0, "Vzz_axis": "along c"}}}, "ground_state": {"method": "r²SCAN", "program": "dft", "energy_above_hull_meV_per_atom": 18, "magnetic_order": "ferromagnetic"}, "notes_on_the_results": {"notes": ["By Löwdin's projections in the DFT code, Pt's d orbitals hold 9.03 electrons, and dxy + dx²−y² − (dxz + dyz)/2 − dz² is +0.03, with z along the axis of Vzz. These counts move charge from anions to cations, so they compare only between sites with like neighbours, and to about 0.03 electron. A positive imbalance makes Vzz more positive, but uneven p orbitals, which aren't counted, often outweigh it.", "The gradient at Pt is what is left of large parts that cancel.", "At Sc and Co, a coarser mesh of k-points may change the gradient by up to a quarter, or by 0.04 × 10²¹ V/m² where it is small."]}, "run_times": {"this_property": ["r²SCAN single point with electric field gradients (12 atoms, 1,352 k-points, spin-polarised): 4.5 min on 4 vCPUs (Intel Xeon).", "r²SCAN single point with electric field gradients on a coarser k-mesh as a check (12 atoms, 600 k-points, spin-polarised): 1.9 min on 4 vCPUs (Intel Xeon).", "r²SCAN single point (12 atoms, 600 k-points, spin-polarised): 21 s on 16 vCPUs (AMD EPYC).", "Together these used 31 vCPU-minutes."]}}